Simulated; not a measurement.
{"formula": "MgGa2SiN4", "space_group": "I-42m", "property": "point defect", "of": {"defect": "Ga vacancy"}, "method": {"name": "r²SCAN supercell at one k-point, searched from several starting structures in PBEsol, corrected for its size, and set against HSE06's band edges", "program": "VASP 6.6.1, with our DFT code for the band edges and the permittivity, and pydefect 0.10.1 for the correction", "known_error": "This sort of defect wasn't checked systematically, but donors' levels deeper than 0.1 eV were 0.4 eV from measured ones on average, and anion vacancies' 0.6 eV, and localised holes were up to 0.8 eV too deep; formation energies were 0.5 eV off for Schottky and Frenkel pairs, nearly all in halides, and a like calculation of neutral oxygen vacancies was 0.8 eV off."}, "notes": ["Charges from +3 to −3 were calculated, in a supercell of 80 atoms whose images lie 9.6 Å apart. There, at one mean-value k-point, away from Γ, VASP relaxed 43 defect structures with PBEsol, and then, with r²SCAN, the best at each charge that the defect held. A relaxation stops, often at its first step in the second functional, once it is predicted to gain under 4 meV more in the first or 8 meV in the second, and that gain is counted. One that runs out of steps may have up to 50 meV left. The size correction (after Kumagai and Oba) uses a static permittivity of 8.8 to 9.5 by axis.", "At a charge of −1 or above, the vacancy's holes can bond the anions around it in many ways. So further starting structures brought those anions together, or moved one towards the empty site. The most promising new structures, if any, were also relaxed in r²SCAN, and count where it finds them clearly lower. A still lower one isn't ruled out.", "N₂ is taken as no richer than at 1000 K and 1 bar, and all else is at 0 K.", "The remaining notes are on the crystal's structure and ground state.", "The gap in r²SCAN is typically 20 to 30% too narrow, by our tests."], "caution": "Some of these results are doubtful; see the notes after them.", "structure": {"cell": {"a": 4.538, "c": 8.505}, "sites": [["Mg", "2a", 0, 0, 0], ["Ga", "4d", 0, 0.5, 0.25], ["Si", "2b", 0, 0, 0.5], ["N", "8i", 0.2211, 0.2211, 0.3793]], "relaxed_in": "r²SCAN", "starting_structure": "a calculated one from the Alexandria database"}, "values": {"host_band_gap_eV": 4.19, "stable_charges": null, "transition_levels": [{"charges": "-1/-2", "above_valence_band_eV": null, "below_conduction_band_eV": null}, {"charges": "-2/-3", "above_valence_band_eV": 2.92, "below_conduction_band_eV": 1.27, "kind": "hole localised at the defect"}], "formation_energy_with_fermi_level_at_valence_band_top_eV": {"+3": 5.09, "-1": null, "-2": 11.13, "-3": 14.05}, "formation_energy_with_fermi_level_in_mid_gap_eV": 6.94, "growth_for_these_energies": {"favours_the_defect": "most", "chemical_potentials_from_elements_at_0_K_eV": {"Ga": -0.28}, "in_equilibrium_with": ["the phases into which the crystal would decompose, in its place", "N₂ gas at 1000 K and 1 bar", "solid GaN from the Materials Project"]}, "opposite_growth": {"chemical_potentials_from_elements_at_0_K_eV": {"Ga": 0.0}, "in_equilibrium_with": ["the phases into which the crystal would decompose, in its place", "elemental Ga"], "adds_to_formation_energy_eV": 0.28}, "unpaired_electrons": {"-2": 1, "-3": 0}, "capture_of_a_carrier": {"charge_before": -2, "captures": "electron", "zero_phonon_line_eV": 1.27, "relaxation_energy_eV": 0.65, "mean_phonon_energy_meV": 77, "huang_rhys_factor": 8.4, "classical_barrier_to_nonradiative_capture_eV": 0.15, "emission_peak_if_radiative_eV": 0.62, "emission_width_at_300_K_eV": 0.55}}, "ground_state": {"method": "r²SCAN", "program": "our DFT code", "energy_above_hull_meV_per_atom": 29, "magnetic_order": "none"}, "notes_on_the_results": {"notes": ["Aligned by the mean electrostatic potential, HSE06's valence-band top lies 0.64 eV below r²SCAN's, and its conduction-band bottom 0.23 eV above r²SCAN's, whose gap is 3.32 eV with the supercell's settings. Unless it is said below, a deep level stays put while those edges move, so its depth changes by that edge's shift.", "At the level (−2/−3) the hole is localised on a single N (one with 1 Ga, 1 Mg and 1 Si neighbours). Its energy is taken from the orbital that it empties, in the distorted cell with that orbital filled, since r²SCAN would spread it out, and moves with the valence-band top from r²SCAN to HSE06.", "At a charge of −3, its 4 nearest N (at first 1.95 Å away) move about 0.15 Å outwards. At a charge of +3, one N atom nearby moves 2.1 Å, into the empty site, and then has 3 N at 1.53 to 1.60 Å. At a charge of −2 the defect has the localised hole. 69% of its orbital is on one N. The N's bond to Si, of 1.66 Å, lengthens by 0.07 Å, its bond to Ga, of 1.85 Å, lengthens by 0.07 Å, and its bond to Mg, of 1.97 Å, lengthens by 0.05 Å.", "At a charge of +1 it or the atoms near it can rearrange, but the best such structure that was found misses being stable by 0.07 eV where it comes nearest: one N atom nearby moves 2.2 Å, into the empty site, and then has 3 N at 1.54 to 1.62 Å.", "These energies put the crystal 29 meV per atom above its competing phases of other formulas, which is within the functional's error, so it is taken as level with them, which narrows the chemical potentials' range or fixes them.", "At a charge of −2 the defect can capture an electron from the conduction-band bottom, which frees 1.27 eV. The atoms then move, by 1.3 amu^½ Å in mass-weighted distance, and give 0.65 eV to phonons, so the emission peaks at 0.62 eV. Of that relaxation, 0.21 eV is the correction for the cell's size, mostly for the ions' polarisation beyond it. The motion and its forces are only those within the cell. By the forces that set off that motion, the phonons' mean energy is 77 meV, and so the Huang–Rhys factor is 8.4. That makes the band 0.53 eV wide at half its height in the cold, and 0.55 eV at 300 K. The two states' parabolas cross 0.15 eV up, which is the classical barrier to capture without light. Any error in HSE06's gap passes into these energies. Stiff modes rule the phonons' mean energy, so the Huang–Rhys factor is a lower bound. In our tests in GaN, this method's emission peaks were 0.15 to 0.9 eV too low.", "These further numbers aren't settled. States at a charge of +2, 0 and −1 aren't counted, since this method can't put a further, loosely held hole on the same footing as the trapped first one. If they are counted, then by r²SCAN's own states, at +3, +2, +1, 0, −1, −2 and −3, without the trapped one, (+3/0) lies 0.66 eV above the valence-band top, the metastable (+3/+2) lies 1.19 eV above the valence-band top, (0/−1) lies 1.88 eV above the valence-band top and (−1/−2) lies 1.80 eV below the conduction-band bottom. The formation energy in mid-gap is then 6.87 eV, under the conditions of growth that favour the defect most.", "With the Fermi level at the conduction-band bottom, Mg on Ga's site and a distant vacancy of Mg together cost 2.0 eV less, so there this vacancy may turn into such a pair. Whether a charge more positive than −1 is stable isn't known, since that turns on an energy that this method can't give.", "These numbers aren't settled, and are only for information. The charges that came out stable are +3, −2 and −3. With the Fermi level at the valence-band top, the formation energy came out at 7.58 eV at a charge of +1 and 10.88 eV or less at −1. A bound isn't a run's energy, but that of the next charge with a weakly bound carrier added. Counted from the valence-band top, the runs put the level (+3/−2) at 1.21 eV.", "The size correction reaches 2.6 eV, so the energy at a charge of −3 is less sure. At a charge of +3 it has in effect become N on Ga's site beside a vacancy of N. No barrier to that change was calculated, so a plain vacancy may persist, with other levels. Only the nearest neighbours are listed, so longer bonds may be left out. HSE06 often makes so wide a gap too narrow, by a few tenths of an eV or, in the widest, by over 2 eV, so levels may lie further from one edge or both than is given, and one just inside the true gap may be missed. The edges' error also passes into the formation energies of charged states, and of those with a shallow or localised carrier."]}, "run_times": {"this_property": ["Our DFT code, r²SCAN single point (8 atoms, 5×5×5 k-mesh): 7 s on 4 vCPUs (AMD EPYC).", "Our DFT code, HSE06 single point with band energies (8 atoms, 75 k-points, bands at 3 k-points): 24 s on 16 vCPUs (AMD EPYC).", "Our DFT code, r²SCAN single point with band energies (8 atoms, 245 k-points, bands at 4 k-points): 8 s on 4 vCPUs (AMD EPYC).", "Our DFT code, r²SCAN DFPT Γ-point phonons, permittivity and Born charges with their ground state (8 atoms, 5×5×5 k-mesh, further k-points of its own for the field's response): 4 s on one H100 GPU.", "pydefect, finite-size charge corrections, 52 runs: 2 to 5 s each on 4 vCPUs, summing to 2.2 min.", "Its runs, timed or not, include those on the perfect crystal, and any on an element, but not those behind its hull of competing phases."]}}